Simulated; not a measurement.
{"property": "adsorption energy", "adsorbate": "TiCl4", "adsorbate_name": "titanium tetrachloride", "adsorbate_formula": "Cl4Ti", "surface": "a free monolayer of MoSe₂", "series": ["Adsorption of the compounds MCl4 on a free monolayer of MoSe₂, changing the central atom M", "Adsorption of TiCl4 on layered materials, changing the material"], "definition": "The energy of the slab with one adsorbate, less those of the relaxed clean slab and the free adsorbate, so that a negative one means binding. It has no zero-point, thermal or spin–orbit term.", "method": "Plane-wave PAW DFT, with a dipole correction and Gaussian smearing of 0.01 eV, extrapolated to none. r²SCAN+rVV10 relaxed the slabs at a cutoff of 570 eV with a shifted 2×2 mesh. rev-vdW-DF2, RPBE-D3, HSE06-D3 and ωB97M-V are self-consistent single points on those structures, at 510 eV (570 for ωB97M-V). D3 is the dftd3 library's, with zero damping for RPBE and Becke–Johnson damping for HSE06. The free adsorbate is in a box, at Γ. The DFT code's cutoffs are the middle of a smooth edge, and its single points have its search for lower electronic states. The slab's runs have no spin, and that with the adsorbate was tested for a magnetic state.", "slab": "The sheet has the bulk crystal's lattice, and one atom is held so that it can't drift. Its cell has 32 Se and 16 Mo, and one adsorbate on one side, which is 0.66 per nm².", "search": "The learned potential PET-MAD with D3 and another learned potential proposed poses from 208 starts and 48 further moves. DFT took a few steps in 10 trials, and went on to relax 4. The search was for the whole molecule, and didn't look for its reactions, whose products may lie much lower. Starts were put in contact, so a barrier may lie between the gas and a structure here.", "known_errors": "Against 9 measured energies of hydrocarbons, N₂ and CO on graphite or graphene, r²SCAN+rVV10 passed our check. It missed them by 0.01 eV on average (3% of their mean), and changes between like cases by 0.02 eV (7%). The other methods' errors in the energies were 6% in rev-vdW-DF2 and 6% in RPBE-D3. None of those adsorbates had Cl or Ti, so this case counts as unchecked. In 76 adsorptions of molecules on silicon and, less often, its oxide and nitride, mostly weak ones, the mean differences from our values corrected to CCSD(T) were 8% (0.05 eV) for r²SCAN+rVV10, 10% for rev-vdW-DF2, 12% for ωB97M-V, 15% for RPBE-D3 and 17% for HSE06-D3. In 70 random cases, two searches that were at least as thorough as this one differed by over 0.05 eV in five (by up to 1.2 eV, or about 50%), and in a sixth only one of them found a minimum with the molecule whole. So a lower structure is missed in a few per cent or more. In 25 cases, 1.3 to 2 times the area moved the energy by 0.02 eV on average (1%), and 0.19 at most. In 27 cases on nine crystalline faces, a slab half as thick again moved it by 0.01 eV on average (1%) and 0.08 at most, but on rutile TiO₂(110) the thickness moved it by up to 0.3 eV (12%).", "adsorption_energy_eV": {"r²SCAN+rVV10": -0.42, "rev-vdW-DF2": -0.39, "RPBE-D3": -0.5, "HSE06-D3": -0.74, "ωB97M-V": -0.51}, "agreement": "The 5 functionals agree on the sign. They span 0.35 eV, or 83% of r²SCAN+rVV10's value.", "in_r²SCAN+rVV10": {"geometry": {"about": "A bond here is a distance within 0.4 Å of the sum of two covalent radii, or 0.3 Å with H.", "binding": "No atom of it is within bonding distance of the surface, and it has no ordinary hydrogen bond.", "pair_that_comes_nearest_to_a_bond_ang": {"adsorbate Ti to surface Se": 3.96}, "height_of_its_lowest_Cl_over_the_outermost_Se_ang": 3.26, "its_most_changed_bonds_free_and_adsorbed_ang": {"Ti–Cl": [[2.172, 2.176], [2.172, 2.176], [2.172, 2.176], [2.172, 2.171]]}, "largest_move_in_the_slab_but_for_H_ang": {"Mo": 0.01}, "shortest_distance_to_its_periodic_images_ang": 9.65}, "parts_of_the_energy_eV": {"straining_the_slab": 0.0, "straining_the_adsorbate": 0.0, "joining_the_two_in_those_shapes": -0.42}, "rVV10's_term_within_the_whole_eV": -0.32, "bader_charges_e": {"net_on_the_adsorbate's_atoms": -0.03}, "dipole_of_the_free_adsorbate_debye": 0.0, "shift_of_the_vacuum_level_on_adsorption_eV": 0.01, "vibrations": {"about": "Harmonic and unscaled. The slab is fixed. Modes against the surface are rough, and those under 100 cm⁻¹ aren't listed.", "free_per_cm": [505, 502, 502, 384, 133, 133, 133, 113, 113], "adsorbed_per_cm": [499, 495, 495, 381, 136, 136, 127, 115, 115], "change_of_zero_point_energy_on_adsorption_eV": 0.01}, "structure": {"about": "In Å, from the slab's nearest atom, with z along the outward normal.", "cell_ang": [[13.222, 0.0, 0.0], [-6.611, 11.45, 0.0], [0.0, 0.0, 24.0]], "adsorbate": ["Ti 1.66 2.86 3.95", "Cl 1.65 0.80 3.26", "Cl -0.13 3.90 3.26", "Cl 3.45 3.89 3.26", "Cl 1.66 2.86 6.12"], "nearest_atoms_of_the_slab": ["Se 0.00 0.00 0.00", "Se 4.96 2.86 0.00", "Se 0.00 5.73 0.00", "Se 3.31 0.00 0.00", "Se 3.31 5.73 0.00", "Se -1.65 2.86 0.00", "Se 1.66 2.86 0.00", "Se 1.66 -2.86 0.00", "Se 6.61 5.73 0.00", "Se -3.30 5.73 0.00"]}}, "orbital_levels_from_the_vacuum_eV": {"about": "A thin slab's edges differ from a thick crystal's, and may be those of either face. An empty level within 1.2 eV of the vacuum is left out.", "r²SCAN+rVV10": {"clean_slab_over_the_whole_zone": {"highest_filled": -5.58, "lowest_empty": -4.02}, "free_adsorbate": {"highest_filled": -8.6, "lowest_empty": -4.53}, "with_the_adsorbate_on_the_mesh": {"highest_filled": -5.63, "lowest_empty": -4.55, "shares_of_those_on_the_adsorbate": [0.0, 0.99]}}, "HSE06": {"clean_slab_over_the_whole_zone": {"highest_filled": -5.73, "lowest_empty": -3.82}, "free_adsorbate": {"highest_filled": -9.23, "lowest_empty": -4.11}, "with_the_adsorbate_on_the_mesh": {"highest_filled": -5.79, "lowest_empty": -4.13, "shares_of_those_on_the_adsorbate": [0.0, 0.98]}}}, "runs_below": "They are those on the slab with its adsorbate, and any that ran out of memory. The references' had like inputs, and are left out with their warnings. The first steps were stopped after six on purpose, which the DFT code can call a failure.", "run_times": ["relaxations with a learned potential, and not DFT (53 atoms): 19 s on one shared H100.", "search for poses with the learned potential PET-MAD-S 1.6.0 and D3 (53 atoms): 419 s on 16 vCPUs (AMD EPYC).", "r²SCAN+rVV10 first steps from several poses in the DFT code, 3 runs (53 atoms): 444 to 853 s each on 8 vCPUs (AMD EPYC).", "r²SCAN+rVV10 relaxation, 2 runs (53 atoms): 81 to 88 s each on 8 vCPUs (AMD EPYC).", "r²SCAN+rVV10 forces at displaced structures, for vibrations, in the DFT code (53 atoms): 2,478 s on 8 vCPUs (AMD EPYC).", "r²SCAN+rVV10 single point, 2 runs (53 atoms): 473 to 627 s each on 16 vCPUs (AMD EPYC).", "rev-vdW-DF2 and RPBE single points (53 atoms): 79 s on 8 vCPUs (AMD EPYC).", "HSE06 single point (53 atoms): 21 s on one H200.", "ωB97M-V single point (53 atoms): 59 s on one H200."]}